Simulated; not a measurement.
{"formula": "Ti5Al2Sn", "space_group": "I4/mmm", "property": "orbital make-up of the electronic states", "method": {"name": "r²SCAN, with Löwdin's projections of the states", "program": "our DFT code", "known_error": "In our tests on 61 crystals, our DFT code and VASP agreed within 0.05 eV on a centre and 1 point on a share nine times in ten, but another choice of orbitals often changes a share by 10 to 60% of itself, and typically moves a centre by 0.1 eV, or by 0.3 for an early metal's d and 0.7 for a metal's p."}, "notes": ["Our DFT code projects the states on free atoms' orbitals, made orthogonal by Löwdin's method, and our own script averages over energy, so counts and shares are approximate.", "A shell's centre is the mean energy of the middle 80% of its filled states, over all its element's atoms, and its marks are the means around their 10% and 90% points. Its count includes its share of the bonds, so a formally empty shell has one too.", "Energies are from the Fermi level, and states are counted down to −17 eV. A shell may have gaps between its marks, so its centre is a mean and needn't be a level. Weight in a distant band can pull a mark far out, and the centre too.", "Densities of states are of both spins, and are converged to about 5%, except beside narrow peaks and in dips. Those at the Fermi level are averaged over about 0.1 eV, so beside a steep edge they take in its tail.", "The rest of the states lies in shells that aren't named, such as most elements' outer s, or in no orbital, as between the atoms. Most metals' empty p shells aren't projected on, so their neighbours' counts and shares take in part of that weight.", "These states are calculated without spin–orbit coupling, which would split Sn 5p."], "caution": "The crystal's structure or ground state is in some doubt; see the notes after the results.", "structure": {"cell": {"a": 4.05, "c": 16.57}, "sites": [["Ti", "2a", 0, 0, 0], ["Ti", "8g", 0, 0.5, 0.1311], ["Al", "4e", 0, 0, 0.2489], ["Sn", "2b", 0, 0, 0.5]], "relaxed_in": "r²SCAN", "starting_structure": "a calculated one from the Alexandria database"}, "values": {"filled_shells": {"Ti 3d": {"electrons_per_atom": 3.0, "centre_eV": -1.29, "lower_mark_eV": -3.6, "upper_mark_eV": -0.3}, "Al 3p": {"electrons_per_atom": 2.5, "centre_eV": -2.92, "lower_mark_eV": -6.4, "upper_mark_eV": -0.8}, "Sn 5s": {"electrons_per_atom": 1.3, "centre_eV": -8.35, "lower_mark_eV": -9.3, "upper_mark_eV": -5.9}, "Sn 5p": {"electrons_per_atom": 3.2, "centre_eV": -3.16, "lower_mark_eV": -4.7, "upper_mark_eV": -1.4}}, "states_at_the_fermi_level_per_eV_per_atom": 0.71, "mean_states_per_eV_per_atom_in_ranges_from_the_fermi_level": {"−1.5 to 0 eV": 0.95, "−0.3 to 0 eV": 0.89, "0 to 0.3 eV": 0.7, "0 to 1.5 eV": 0.89}, "shares_at_the_fermi_level_percent": {"Ti 3d": 83, "Al 3p": 6, "Sn 5p": 4, "the rest": 8}, "states_at_the_fermi_level_per_eV_per_atom_of_its_element": {"Ti 3d": 0.93, "Al 3p": 0.16, "Sn 5s": 0.006, "Sn 5p": 0.2}}, "ground_state": {"method": "r²SCAN", "program": "our DFT code", "energy_above_hull_meV_per_atom": 12, "magnetic_order": "antiferromagnetic", "kind_of_order_is_decided_in_this_method": false}, "notes_on_the_results": {"notes": ["Within 1.5 eV of the Fermi level the density of states, per eV and atom and averaged over about 0.1 eV, is highest (1.38) at −0.35 eV. It stays above half of that from −1.23 to +0.13 eV. Within 1.5 eV of the Fermi level it is lowest (0.48) at the lower end of that range.", "The remaining notes are on the crystal's structure and ground state.", "The magnetic order is undecided, since the lowest states are too close to rank with confidence. DFT often gives a metal weak moments that the real one lacks, so this one's may not be real."]}, "run_times": {"this_property": ["Our DFT code, r²SCAN single point with density of states (8 atoms, 9×9×9 k-mesh, 17×17×17 k-mesh for the density of states, spin-polarised): 81 s on 16 vCPUs (AMD EPYC)."]}}